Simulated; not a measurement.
{"formula": "BaTbAgTe3", "space_group": "Cmcm", "property": "orbital make-up of the electronic states", "method": {"name": "r²SCAN+rVV10, with Löwdin's projections of the states", "program": "our DFT code", "known_error": "In our tests on 61 crystals, our DFT code and VASP agreed within 0.05 eV on a centre and 1 point on a share nine times in ten, but another choice of orbitals often changes a share by 10 to 60% of itself, and typically moves a centre by 0.1 eV, or by 0.3 for an early metal's d and 0.7 for a metal's p."}, "notes": ["Our DFT code projects the states on free atoms' orbitals, made orthogonal by Löwdin's method, and our own script averages over energy, so counts and shares are approximate.", "A shell's centre is the mean energy of the middle 80% of its filled states, over all its element's atoms, and its marks are the means around their 10% and 90% points. Its count includes its share of the bonds, so a formally empty shell has one too.", "Energies are from the valence-band top, and states are counted down to −12 eV, or −17 for Ba 5p, Tb 5d, Te 5s and Te 5p. A shell may have gaps between its marks, so its centre is a mean and needn't be a level. Weight in a distant band can pull a mark far out, and the centre too.", "The shares of the highest filled and the lowest empty state are means over any states that are degenerate with them. Those within 0.3 eV can differ, since a flatter band nearby can outweigh that state.", "The rest of the states lies in shells that aren't named, such as most elements' outer s, or in no orbital, as between the atoms. Most metals' empty p shells aren't projected on, so their neighbours' counts and shares take in part of that weight.", "The empty d shell of Ba is projected on for the shares, and not for the counts.", "The d shells of Ba and Tb are wide enough to take in part of the neighbours' states, so their weight in the filled states can be too high.", "These states are calculated without spin–orbit coupling, which would split Ba 5p and Te 5p.", "The remaining notes are on the crystal's structure and ground state.", "Tb is calculated as trivalent, with its 4f electrons held in the core, so their moment and levels are left out. Its PAW file is pslibrary's, regenerated with an added f projector that was set by agreement with VASP.", "r²SCAN+rVV10 puts Cu's and Ag's filled d levels too high, so such a compound's gap is typically 0.6 to 1.1 eV too narrow, and can close.", "With spin–orbit coupling a gap in r²SCAN+rVV10 is usually too narrow, so it needn't be nearer the real one than the gap without.", "The ground state's values with spin–orbit coupling are our DFT code's without it, plus the changes that VASP finds in r²SCAN, since our DFT code can't add it with our PAW files that hold 4f electrons in the core."], "caution": "The crystal's structure or ground state is in some doubt; see the notes after the results.", "structure": {"cell": {"a": 4.503, "b": 14.973, "c": 11.418}, "sites": [["Ag", "4c", 0, 0.4686, 0.25], ["Ba", "4c", 0, 0.755, 0.25], ["Tb", "4a", 0, 0, 0], ["Te", "4c", 0, 0.0799, 0.25], ["Te", "8f", 0, 0.3606, 0.0515]], "relaxed_in": "r²SCAN+rVV10", "starting_structure": "a calculated one from the Open Quantum Materials Database"}, "values": {"filled_shells": {"Ag 4d": {"electrons_per_atom": 9.9, "centre_eV": -4.41, "lower_mark_eV": -4.8, "upper_mark_eV": -2.6}, "Ba 5p": {"electrons_per_atom": 6.0, "centre_eV": -13.58, "lower_mark_eV": -13.7, "upper_mark_eV": -13.1}, "Tb 5d": {"electrons_per_atom": 1.9, "centre_eV": null, "lower_mark_eV": null, "upper_mark_eV": -1.2}, "Te 5s": {"electrons_per_atom": 1.8, "centre_eV": -10.81, "lower_mark_eV": -11.3, "upper_mark_eV": -9.2}, "Te 5p": {"electrons_per_atom": 4.9, "centre_eV": -2.29, "lower_mark_eV": -4.3, "upper_mark_eV": -0.9}}, "shares_within_0.3_eV_of_the_valence_band_top_percent": {"Te 5p": 84, "Ag 4d": 9, "Tb 5d": 3, "Ba 5d": 2, "the rest": 2}, "shares_within_0.3_eV_of_the_conduction_band_bottom_percent": {"Tb 5d": 54, "Ba 5d": 30, "Te 5p": 6, "Ag 4d": 2, "the rest": 7}, "shares_of_the_highest_filled_state_percent": {"Te 5p": 89, "Ag 4d": 9, "Ba 5d": 1, "the rest": 2}, "shares_of_the_lowest_empty_state_percent": {"Tb 5d": 54, "Ba 5d": 31, "Te 5p": 4, "Ag 4d": 3, "the rest": 8}}, "ground_state": {"method": "r²SCAN+rVV10", "program": "our DFT code", "energy_above_hull_meV_per_atom": 0, "magnetic_order_without_4f_moments": "none"}, "notes_on_the_results": {"notes": ["Part of Tb 5d lies far down, among the s bands, which pull its lower mark down to −9.1 eV, and can pull its centre too, which comes out at −2.95 eV, so neither is given as a value.", "The highest energy at which Ba 5p holds most of the states is −13.39 eV, and the next band begins 1.70 eV above that.", "The remaining notes are on the crystal's structure and ground state.", "The ground state's band edges weren't searched for again with spin–orbit coupling, so its gap with that may be too wide."]}, "run_times": {"this_property": ["Our DFT code, r²SCAN+rVV10 single point with density of states, 2 runs (12 atoms, 147 k-points, 845-point k-mesh for the density of states): 51 to 52 s each on 16 vCPUs (AMD EPYC).", "Of these, the runs added for the analysis of the shells (methods run: r²SCAN+rVV10) used 14 vCPU-minutes.", "Of these, the runs added for the analysis of the band edges (methods run: r²SCAN+rVV10) used 14 vCPU-minutes.", "A calculation may also rest on runs that weren't added for it."]}}